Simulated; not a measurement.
{"formula": "KNiRhS3", "space_group": "P2_1/m", "property": "effective masses", "method": {"name": "r²SCAN without spin–orbit coupling or phonons, as the bare bands' conductivity masses, averaged over each edge's carriers at 300 K", "program": "The DFT code and BoltzTraP2 26.3.1"}, "notes": ["A carrier's mass is the harmonic mean over directions.", "The distance to the next band is the least at one k-point, among the states within 0.1 eV of the edge.", "The moments are held in their order, which a real crystal may have lost at 300 K. Another order, even of nearly the same energy, can halve or double a heavy mass.", "Values are capped at 50 mₑ. A heavier mass is only rough, and the interpolation's noise can make it far too light.", "Coordinates of k are in the reciprocal axes of the conventional cell.", "The remaining notes are on the crystal's structure and ground state.", "r²SCAN's large moments can open a gap in a chalcogenide or pnictide of Fe, Co or Ni that is really a metal, as FeSe is, though a real gap may also be over twice as wide.", "r²SCAN can choose the wrong magnetic order, or give one to a crystal that really has none."], "caution": "Some of these results are doubtful; see the notes after them.", "values": {"electron_mass_mₑ": 8.9, "electron_masses_by_direction_mₑ": {"along b": 4.2, "at 13° from [101]": 14, "at 6° from [10−1]": 39}, "electron_density_of_states_mass_mₑ": 9.2, "effective_density_of_conduction_states_at_300_K_per_cm3": 6.9e+20, "conduction_bottom_at": "zone-boundary point k = (0, 0.5, 0)", "distance_to_the_next_conduction_band_of_its_spin_eV": 0.33, "hole_mass_mₑ": 1.8, "hole_masses_by_direction_mₑ": {"along b": 0.7, "along [101]": 4.3, "at 8° from [10−1]": "over 50"}, "hole_density_of_states_mass_mₑ": 3.4, "effective_density_of_valence_states_at_300_K_per_cm3": 1.5e+20, "valence_top_at": "zone-boundary point k = (0.5, 0, −0.5)", "distance_to_the_next_valence_band_of_its_spin_eV": 0.15}, "structure": {"cell": {"a": 8.044, "b": 3.63, "c": 9.027, "beta": 113.77}, "sites": [["K", "2e", 0.2335, 0.25, 0.2577], ["Ni", "2e", 0.0901, 0.25, 0.6159], ["Rh", "2e", 0.6777, 0.25, 0.1531], ["S", "2e", 0.1276, 0.25, 0.8686], ["S", "2e", 0.5237, 0.25, 0.8667], ["S", "2e", 0.7885, 0.25, 0.4511]], "relaxed_in": "r²SCAN", "starting_structure": "a calculated one from the Alexandria database"}, "ground_state": {"method": "r²SCAN", "program": "dft", "energy_above_hull_meV_per_atom": 49, "magnetic_order": "antiferromagnetic"}, "notes_on_the_results": {"notes": ["Holes, whose edge lies at the zone-boundary point k = (0.5, 0, −0.5): 0.70 mₑ along b, 4.28 along [101] and 120 at 8° from [10−1], with a harmonic mean of 1.79. Their density-of-states mass, with all bands and valleys, is 3.35 mₑ. At the edge's own wavevector, the next band of its spin lies 0.34 eV lower. Among the states within 0.1 eV of the edge, that vertical distance falls to about 0.15 eV.", "The gap of these bands, 0.23 eV, is well under HSE06's, 1.71, but HSE06 can overstate the gaps of such compounds, so either may be the nearer.", "The real crystal may be a metal, without these band edges."], "on_the_method": {"known_error": "We have no test on magnets or on bands as narrow as its electrons', whose masses depend strongly on the functional, and whose real carriers often hop as small polarons."}}, "run_times": {"this_property": ["r²SCAN single point with band energies, 5 runs (12 atoms, 168 k-points, spin-polarised): from 51 s (bands at 297 k-points) to 82 s (bands at 320 k-points) on 16 vCPUs (Intel Xeon), summing to 5.8 min.", "BoltzTraP2, band interpolation and Boltzmann transport (12 atoms, 8 bands, 586 irreducible k-points): 7 s on 4 vCPUs (AMD EPYC).", "Together these used 92 vCPU-minutes."]}}